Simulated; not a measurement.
{"step": "TiI4* + SiCl3* → TiI3* + SiCl3I*", "face": "C49-TiSi₂(021)", "about": "Part of a network of reactions for the thermal atomic layer deposition of TiSi2 on itself. The slab was cut from the crystal at rev-vdW-DF2's lattice (a = 3.537, b = 13.585, c = 3.572 Å), and is 8.6 Å thick, with its lowest 56% of atoms held and Si outermost. In rev-vdW-DF2 it had the lowest surface energy, by only 0.1%, of 34 endings of 9 low-index faces that aren't polar, each in its smallest cell, at chemical potentials midway between those of the film's equilibria with its two neighbouring solids. In rev-vdW-DF2's tests of this slab with Cl, CO and an adatom, a finer k-mesh than the energies' moved an energy of adsorption by up to 0.010 eV (0.7%), a wider cell (where the site was the same) by 0.01 eV (0.8%), and more held layers by 0.04 eV (3.3%), where the percentages are of those energies' mean size. By rev-vdW-DF2's static energies this ending would take up more Si even at the film's Si-poor limit, so a lone fragment here binds to a face that would probably be partly covered. The solid TiSi2 of a cycle's reactions is the usual form, against which this one's static energy is -0.015 eV an atom in rev-vdW-DF2. The film is taken to be this form of the crystal, though it may grow in another, or be amorphous.", "method": "Plane-wave PAW DFT in our DFT code. rev-vdW-DF2 made the structures and vibrations, from starts that learned potentials proposed, and r²SCAN+rVV10, optB88-vdW and RPBE are single points on those structures. optB88-vdW is close kin to rev-vdW-DF2, so their agreement shows little, and RPBE has no dispersion, so it binds large fragments too weakly. A star marks what is adsorbed. Each fragment is alone in its cell on a clean face, where a film that grows is crowded and rough. Energies are electronic, with no zero-point energy unless they say so. The slab is Ti42Si84, with its lowest 70 atoms held, in a cell of 1.90 nm² by 27.5 Å, with a dipole correction. Its k-mesh is 2×2 shifted for structures and 2×2 shifted for energies, which are extrapolated from a Gaussian smearing of 0.2 eV. Each energy had a search for lower electronic states. rev-vdW-DF2's also tested for a magnet, and the other methods have spin only where it found one. Wavenumbers are with the slab held still, so by the reduced mass the stretch of a bond to one of its atoms is too low, by up to about half where that atom is much the lighter. Reactants and products are each at their lowest found, and apart, from runs that aren't among those timed here. For a metal complex that any cycle doses, a whole silane, H2, O2, O3 and N2O, that is only among the forms in which it lands from the gas. Atoms count as bonded within 1.22 times the sum of their covalent radii plus 0.1 Å, and hollows of different stacking aren't told apart.", "search": "The learned potential PET-MAD began 36 scans and 80 guesses with the bonds half made, and refined the lowest, which it also tried at 24 other places. Another learned potential climbed from 32 copies of the lowest tops. DFT tried 1 of the lowest paths, and a lower one may exist. Moves between sites and conformers are taken to be faster than the step. One calculator jumped between all these structures, which is the likely cause of any warning on its trajectory's energy.", "known_errors": ["Against 15 barriers of small molecules on Ru, Rh, Ir and NiAl, derived from measurements (three are those of functionals that match molecular beams, one of them RPBE), the mean absolute error was 0.41 eV (46% of the mean size) in rev-vdW-DF2, 0.50 (55%) in r²SCAN+rVV10, 0.35 (39%) in optB88-vdW and 0.16 (18%) in RPBE. On average rev-vdW-DF2 put the 7 from the gas 0.56 eV (77%) too low, the 5 splittings on the surface 0.29 eV (31%) too low and the 3 recombinations 0.28 eV (22%) too high. In rev-vdW-DF2, 29 differences between them of over 0.2 eV (0.87 on average) were 58% off, and 86% had the right sign. So rev-vdW-DF2 missed our pass mark (0.2 eV and 25%, with differences under 50% off and 85% right in sign). RPBE met it. Trends between faces are barely tested. No measured case had a halogen, a precursor or a large ligand, or was on Mo or a silicide.", "In all 26 whole reactions that were checked against tabulated enthalpies (of metal halides, carbonyls and RuO₄), all four methods put the way from the gaseous precursor to the film too far uphill, by a mean 1.6 to 1.9 eV a molecule (47% to 57% of the mean size). Their spread doesn't show this error, and how it's shared among the steps is unknown.", "A random 162 steps were searched again on PET-MAD alone, about three times as hard and from another seed. In rev-vdW-DF2 its top was over 0.1 eV lower (about 14% of a typical barrier) in 24, and that much higher in 11. Only 10 of the lower ones were converged saddles that lead to the products, and those were at most 0.5 eV lower.", "As a test of the program alone, VASP made r²SCAN+rVV10 single points on the same structures for 1099 steps of smaller fragments without spin. Its barriers differed from our DFT code's by a mean 0.004 eV (0.6% of their mean size), and by at most 0.03."], "outcome": "The top is a saddle that was converged on DFT's forces, with a negative curvature along its mode. DFT relaxations from its two sides gave the structures before and after it. Those could stop at 0.05 eV/Å, so either may be a shelf and no true minimum.", "top_above_the_reactants_eV": {"rev-vdW-DF2": 1.49, "r²SCAN+rVV10": 1.66, "optB88-vdW": 1.5, "RPBE": 1.32, "range": "0.34 eV, 23% of their mean size (0.17 eV without RPBE)"}, "reaction_energy_eV": {"rev-vdW-DF2": 0.82, "r²SCAN+rVV10": 0.98, "optB88-vdW": 0.88, "RPBE": 0.35, "range": "0.63 eV, 83% of their mean size (0.16 eV without RPBE)", "signs": "agree"}, "rates": {"about": "By transition-state theory, at kT/h over the highest in free energy of the top and the two sides, with no tunnelling, diffusion or count of equivalent paths. Where two fragments meet, a constant is per site, and is to be multiplied by both coverages. The adsorbate's atoms vibrate harmonically on a rigid slab, with imaginary modes and those under 50 cm⁻¹ raised to that, which understates the entropy of what is loosely bound.", "°C": [200, 300, 400], "forward": {"rev-vdW-DF2_zero_point_change_to_the_top_eV": -0.02, "rev-vdW-DF2_prefactor_over_the_top_at_300_°C_per_s": "6.6e+12", "log10_rate_constant_per_s": {"rev-vdW-DF2": [-2.9, -0.1, 1.8], "r²SCAN+rVV10": [-4.8, -1.7, 0.5], "optB88-vdW": [-3.0, -0.2, 1.8], "RPBE": [-1.1, 1.4, 3.1], "range": [3.7, 3.1, 2.6], "range_without_RPBE": [1.9, 1.6, 1.3]}}, "backward": {"rev-vdW-DF2_zero_point_change_to_the_top_eV": -0.02, "rev-vdW-DF2_prefactor_over_the_top_at_300_°C_per_s": "2.1e+12", "log10_rate_constant_per_s": {"rev-vdW-DF2": [5.3, 6.6, 7.4], "r²SCAN+rVV10": [5.2, 6.5, 7.4], "optB88-vdW": [6.0, 7.1, 7.9], "RPBE": [2.2, 4.0, 5.2], "range": [3.8, 3.1, 2.7], "range_without_RPBE": [0.8, 0.6, 0.5]}}}, "in_rev-vdW-DF2": {"apart": {"TiI4*": "Ti to 2 Si and 1 Ti; I to 1 Si and 2 Ti (×2); I to 1 Si (×2)", "SiCl3*": "Si to 1 Si", "TiI3*": "Ti to 3 Si and 3 Ti; I to 1 Ti (×3)", "SiCl3I*": "no bond to the slab"}, "along_the_path": {"before": {"eV_against_the_top_on_the_structures_mesh": -1.44, "parting_Ti1–I3_Å": 2.88, "forming_I3–Si7_Å": 3.6, "bonded": "Ti to 2 Si; I to 1 Si and 2 Ti (×2); Si to 1 Si"}, "top": {"eV_against_the_top_on_the_structures_mesh": 0.0, "parting_Ti1–I3_Å": 3.21, "forming_I3–Si7_Å": 2.74, "bonded": "Ti to 2 Si; I to 1 Si and 1 Ti; I to 1 Si; I to 2 Ti"}, "after": {"eV_against_the_top_on_the_structures_mesh": -0.07, "parting_Ti1–I3_Å": 3.77, "forming_I3–Si7_Å": 2.54, "bonded": "Ti to 2 Si and 1 Ti; I to 1 Ti; I to 1 Si; I to 2 Ti"}}, "at_the_top": {"bonds_to_the_slab_Å": {"Ti1–Si(s)": [2.49, 2.53], "I3–Si(s)": [2.9], "I3–Ti(s)": [2.95], "I4–Si(s)": [2.74], "I5–Ti(s)": [2.88, 2.93]}, "own_bonds_Å": {"Ti1–I2": 2.63, "Ti1–I3": 3.21, "Ti1–I4": 2.83, "Ti1–I5": 2.83, "I3–Si7": 2.74, "Cl6–Si7": 2.07, "Si7–Cl8": 2.07, "Si7–Cl9": 2.08}, "bader_charge_e": -0.34, "bader_charges_e": {"Ti1": 1.33, "I2": -0.48, "I3": -0.27, "I4": -0.36, "I5": -0.49, "Cl6": -0.71, "Si7": 2.1, "Cl8": -0.72, "Cl9": -0.73}, "work_function_eV": {"clean": 4.95, "with_it": 5.15}, "d_band_centre_of_the_bonded_atoms_when_clean_eV": 1.02, "largest_move_of_a_slab_atom_Å": 1.38, "wavenumbers_cm-1": "38i 17 20 25 27 38 40 55 61 65 75 77 83 88 96 100 107 111 148 169 174 223 243 290 428 518 528", "structure_Å": "Ti1 0.00 0.00 1.80; I2 0.31 0.24 4.40; I3 -0.57 3.16 1.63; I4 -2.21 -1.71 2.24; I5 2.65 0.87 1.31; Cl6 -0.12 4.67 4.93; Si7 -0.12 5.47 3.02; Cl8 -1.53 6.99 3.02; Cl9 1.77 6.31 2.76; Si(s) 1.15 -1.79 0.43; Si(s) -1.49 0.92 0.03; Ti(s) -1.85 3.60 -0.99; Si(s) -3.11 -1.63 -0.35; Ti(s) 4.17 -0.09 -1.01; Ti(s) 1.14 1.79 -0.97"}}, "notes": ["SiCl3I* is taken as it lands from the gas, with no full bond from its Si to the slab. A form with one may be much lower, and may be the one in which it lands on another face.", "Whatever has over nine atoms other than H, or touched its own image, is in a wider cell than the rest. Each energy is taken against its own cell's clean slab."], "doubts": ["Some of these results are doubtful; see the notes after them."], "notes_on_the_results": {"doubts": ["TiI4* moves an atom of the slab by 1.38 Å, so it doesn't simply lie on the face as that was cut.", "The top moves an atom of the slab by 1.38 Å, so it doesn't simply lie on the face as that was cut."]}, "run_times": ["a search for a fragment's poses with the learned potential PET-MAD (131 atoms): 4,087 s on 16 vCPUs (Intel Xeon).", "a search for a step's saddles with the learned potential PET-MAD (135 atoms): 4,589 s on 16 vCPUs (Intel Xeon).", "rev-vdW-DF2 search for a saddle and its ends in our DFT code, with the learned potential PET-MAD choosing the steps (135 atoms): 811 s on 16 vCPUs (AMD EPYC).", "rev-vdW-DF2 relaxation of a slab in our DFT code (126 atoms): 64 s on 16 vCPUs (AMD EPYC).", "rev-vdW-DF2 single point on a slab in our DFT code, with a search for lower electronic states, 3 runs (126 to 135 atoms): 142 to 276 s each on 16 vCPUs (AMD EPYC, Intel Xeon).", "r²SCAN+rVV10 single point on a slab in our DFT code, with a search for lower electronic states, 2 runs (126 to 135 atoms): 190 to 318 s each on 16 vCPUs (AMD EPYC, Intel Xeon).", "optB88-vdW single point on a slab in our DFT code, with a search for lower electronic states, 2 runs (126 to 135 atoms): 140 to 203 s each on 16 vCPUs (Intel Xeon).", "RPBE single point on a slab in our DFT code, with a search for lower electronic states, 2 runs (126 to 135 atoms): 38 to 45 s each on 16 vCPUs (AMD EPYC).", "searches for saddles and their ends with a learned potential, and not DFT (135 atoms): 20 s on one shared H100.", "rev-vdW-DF2 force constants of an adsorbate by finite differences in our DFT code, 2 runs (135 atoms): 677 to 856 s each on 16 vCPUs (AMD EPYC)."]}